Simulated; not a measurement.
{"formula": "CsRbCuF4", "space_group": "Cmcm", "property": "relaxed structure and formation energy", "method": {"name": "r²SCAN+U (U = 3 eV on Cu)", "program": "dft", "known_error": "On oxides, oxysalts and halides of mono- and divalent Cu in our tests, each left out of the fit of its elements' energies, it missed measured formation enthalpies by 0.02 eV per atom on average. Its competing phases and elements may have used any of our builds. Put on one zero, their energies agreed within 0.13 meV per atom in nine of ten, but about one magnetic run in fifty ended in another state."}, "notes": ["A learned potential took the relaxation's first steps, and DFT finished it. No distortion of lower symmetry was looked for, except any that an order of spins or orbitals brings, so the crystal may be unstable against one.", "The hull is built from a list of measured and predicted phases of these elements, in the same method. Most of those were relaxed by a learned potential and then loosely by DFT, which in a few left the potential's cell as it was.", "The energies of the metals with a U, and of O₂, F₂ and Cl₂, each have a shift that is fitted to measured formation enthalpies.", "A label such as F1 counts that element's sites, in the structure's order.", "The formation energy is relative to bcc Cs, bcc Rb, Cu's fitted energy and F₂'s fitted energy.", "Our list of phases has no other structure of this formula, so none was compared.", "In our tests on five chlorides and bromides, the gap in r²SCAN with a U was up to 1.5 eV too narrow. We have tested no fluoride, whose gap may be several eV too narrow.", "r²SCAN+U can choose the wrong magnetic order, or give one to a crystal that really has none."], "caution": "Some of these results are doubtful; see the notes after them.", "values": {"formation_energy_eV_per_atom": -2.546, "energy_above_hull_meV_per_atom": 24, "band_gap_eV": 2.34, "gap_is_direct": true, "least_direct_gap_eV": 2.34, "density_g_per_cm3": 4.72, "volume_Å3_per_atom": 17.97, "magnetic_order": "antiferromagnetic", "kind_of_order_is_decided_in_this_method": true, "net_moment_μB_per_formula_unit": 0.0, "dimensions_of_bonding": 3, "is_polar": false, "nearest_neighbours_Å": {"Cu–F": 1.89, "Rb–F": 2.84, "Cs–F": 2.97}, "neighbours": {"Cs": "9 F (5 at 2.97, 2 at 3.02 and 2 at 3.03 Å)", "Rb": "9 F (4 at 2.84, 4 at 3.02 and 1 at 3.08 Å)", "Cu": "6 F (1 at 1.89, 1 at 1.91 and 4 at 2.14 Å, the nearest two 180° apart) [CuF₆ octahedron, uneven bonds]", "F1": "1 Cu at 1.91 Å, 3 Rb (2 at 3.02 and 1 at 3.08 Å) and 2 Cs at 3.02 Å", "F2": "1 Cu at 1.89 Å, 3 Cs (1 at 2.97 and 2 at 3.03 Å) and 2 Rb at 3.02 Å", "F3": "2 Cu at 2.14 Å (180° apart), 2 Rb at 2.84 Å and 2 Cs at 2.97 Å"}, "shortest_distances_of_other_pairs_Å": {"Rb–Cu": 3.54, "Cs–Cu": 3.64, "Cs–Rb": 3.94}, "lowest_mixture_of_other_formulas": [{"formula": "Cs2CuF4", "space_group": "Cmce", "share_of_atoms": 0.5, "formation_energy_eV_per_atom": -2.568, "structure_is_by_analogy": true}, {"formula": "Rb2CuF4", "space_group": "Cmce", "share_of_atoms": 0.5, "formation_energy_eV_per_atom": -2.571, "structure_is_by_analogy": true}], "energy_above_that_mixture_meV_per_atom": 24}, "structure": {"cell": {"a": 6.039, "b": 13.789, "c": 6.043}, "sites": [["Cs", "4c", 0, 0.1001, 0.25], ["Rb", "4c", 0, 0.386, 0.25], ["Cu", "4c", 0, 0.7476, 0.25], ["F", "4c", 0, 0.6094, 0.25], ["F", "4c", 0, 0.8846, 0.25], ["F", "8d", 0.25, 0.25, 0]], "relaxed_in": "r²SCAN+U (U = 3 eV on Cu)", "before_relaxation": {"source": "a calculated one from the Alexandria database", "space_group": "Cmcm", "cell": {"a": 6.076, "b": 14.09, "c": 6.08}, "sites": [["Cs", "4c", 0, 0.1, 0.25], ["Rb", "4c", 0, 0.3872, 0.25], ["Cu", "4c", 0, 0.748, 0.25], ["F", "4c", 0, 0.6079, 0.25], ["F", "4c", 0, 0.8867, 0.25], ["F", "8d", 0.25, 0.25, 0]]}}, "notes_on_the_results": {"notes": ["Through its 6 F, Cu shares corners with 4 Cu (Cu–F–Cu 180°). That count leaves out Cs and Rb.", "Occupations of the d shells' natural orbitals, out of 1 for each spin, with U = 3 eV on Cu: Cu, majority 1.00 × 3, 0.99 × 2 and minority 1.00 × 4, 0.20.", "The electrons with a U may settle in several states, and this is the lowest that a search found in this cell.", "The band gap is direct, at the zone-boundary point k = (0, 1, 0). The valence bands are as high at Γ, to within 0.01 eV. Here k is in the reciprocal axes of the conventional cell."]}, "run_times": {"relaxation_and_ground_state": ["The learned potential PET-MAD, first guess at the structure, which DFT may not use (14 atoms): 16 s on 4 vCPUs (Intel Xeon).", "r²SCAN+U single point, 11 runs: from 7 s (14 atoms, 36 k-points, light settings) to 40 s (28 atoms, 18 k-points, spin-polarised, light settings) on 4 vCPUs (Intel Xeon), summing to 3.8 min.", "r²SCAN+U single point, 6 runs (spin-polarised): from 8 s (28 atoms, 18 k-points, light settings) to 23 s (14 atoms, 144 k-points) on 16 vCPUs (Intel Xeon), summing to 92 s.", "r²SCAN+U search for the lowest filling of the orbitals, 2 runs (14 atoms, 3×3×3 k-mesh, spin-polarised, light settings): 21 to 56 s each on 4 vCPUs (Intel Xeon).", "r²SCAN+U relaxation (14 atoms, 36 k-points, spin-polarised, 5 steps): 9 s on 16 vCPUs (Intel Xeon).", "r²SCAN+U single point with band energies, 2 runs (14 atoms, 144 k-points, spin-polarised): 23 s (bands at 63 k-points) and 30 s (bands at 8 k-points) on 16 vCPUs (Intel Xeon).", "Together these used 63 vCPU-minutes."]}}